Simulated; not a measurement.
{"material": "amorphous Hf₆₇Zr₃₃ oxide", "family": "optical oxide films and glasses", "design": {"base": "Hf", "second": "Zr", "second_percent": 33, "third": null, "third_percent": 0, "fourth": null, "fourth_percent": 0}, "nominal_atomic_percent": {"Hf": 22.33, "O": 66.67, "Zr": 11.0}, "method": "One cell of this glass, which learned potentials quenched from the melt and DFT then relaxed. One cell's values scatter about the glass's. Springs kept the hot anions from pairing. So fast a quench leaves more disorder than a real glass has, and the composition may really crystallise or unmix. VASP then calculated the cells in r²SCAN+rVV10 at one k-point, without spin. A cell counts as relaxed if no force is over 0.15 eV/Å. A learned potential proposes how the ions follow a strain or a field, and directions in which it slides are pinned. That can leave one cell's modulus a fifth too high. The moduli are Voigt's averages, an upper bound. Neighbours are counted within 1.32 times the cation's usual distance to its three nearest anions, and their means are over the cations. The mean bond length averages each kind of bond's median. The formation energy is from the elements' crystals and molecules, whose runs had their own cutoff and k-meshes, with no correction. The electrons' responses are plain r²SCAN's. The spectrum is of independent electrons on a finer mesh, with the empty bands raised by HSE06's shift. Tauc's line is fitted where α is 30,000 to 200,000 per cm, and no gap is given where it ends well below the cells' lowest transitions. The index is at 633 nm, from ε∞ in a finite field, with that spectrum's dispersion.", "check_against_measurements": {"summary": "Against measurements on dense films and bulk glasses of oxides and oxynitrides, this method's mean error, and its root-mean-square error in a change, were: density 1% low and 5% (45 cases); Young's modulus 18% low and 21% (29 cases); index 1% high and 3% (34 cases); dielectric constant κ 3% low and 37% (76 cases); Tauc gap 13% low and 23% (31 cases, and 1 with no value). Over amorphous materials of all sorts, they were 1% high and 2% for 50 bond lengths, and 1% high and 13% for 53 coordination numbers. No formation energy or thermal conductivity was compared.", "properties": {"density": {"bar": "met", "least_change_taken_as_resolved": "12%"}, "Young's modulus": {"bar": "missed, with an error in a change of 21% (23% among films), against a bar of 11% and 64% for predicting no change", "least_change_taken_as_resolved": "26%"}, "refractive index": {"bar": "missed, with an error in a change of 4.1% among films, against a bar of 3.5% and 19% for predicting no change", "least_change_taken_as_resolved": "7%"}, "dielectric constant κ": {"bar": "missed, with an error in a change of 37% (45% among films), against a bar of 15% and 90% for predicting no change", "least_change_taken_as_resolved": "57%"}, "Tauc gap": {"bar": "missed, with an error in a change of 23%, against a bar of 9% and 39% for predicting no change", "least_change_taken_as_resolved": "26%"}, "mean bond length": {"bar": "missed, with an error in a change of 2.7% among films, against a bar of 2% and 22% for predicting no change", "least_change_taken_as_resolved": "4%"}, "mean coordination number": {"bar": "missed, with an error in a change of 13% (15% among films), against a bar of 10% and 69% for predicting no change", "least_change_taken_as_resolved": "17%"}}}, "known_limit": "In the comparison with measurements, five of nine films with much La or Zr had a calculated κ of 1.6 to 1.8 times the measured one, though two of LaLuO₃ had a third too little. So a rise in κ that comes from adding either may not be real.", "atoms_in_the_cell": {"Hf": 22, "O": 66, "Zr": 11}, "density_g_per_cm3": 8.328, "youngs_modulus_gpa": 148.979, "mean_coordination": 6.515, "mean_bond_length_angstrom": 2.11, "formation_energy_ev_per_atom": -3.718, "bulk_modulus_gpa": 140.218, "shear_modulus_gpa": 56.307, "failures": [], "structure_from_the_learned_potential": {"cubic_cell_side_angstrom": 10.619, "positions_angstrom": {"Hf": [[4.22, 4.069, 4.364], [10.088, 5.917, 2.992], [3.323, 0.8, 3.453], [9.122, 8.979, 5.604], [6.004, 0.427, 5.506], [4.296, 5.531, 8.392], [4.38, 5.338, 1.407], [0.932, 9.158, 3.48], [6.637, 1.093, 9.343], [1.251, 3.218, 8.439], [7.23, 5.805, 10.52], [8.859, 1.323, 4.361], [3.571, 2.062, 0.483], [4.251, 8.799, 0.106], [1.551, 6.386, 5.753], [3.977, 7.924, 3.385], [6.579, 0.08, 1.716], [1.238, 3.385, 5.212], [4.245, 2.298, 7.423], [6.753, 6.561, 5.703], [9.596, 0.361, 8.652], [1.52, 0.368, 6.607]], "O": [[2.809, 9.466, 2.613], [6.269, 5.99, 1.973], [4.96, 7.435, 5.137], [2.078, 9.214, 7.377], [8.236, 5.666, 3.663], [4.872, 2.082, 9.478], [0.246, 9.536, 1.614], [8.016, 0.048, 5.803], [0.636, 5.125, 4.378], [10.155, 1.164, 10.534], [0.653, 6.938, 1.67], [5.905, 9.422, 6.86], [7.688, 2.781, 5.233], [8.062, 4.793, 8.95], [5.296, 5.082, 10.134], [2.154, 8.678, 10.403], [3.705, 0.335, 6.989], [3.468, 0.04, 0.03], [0.545, 4.496, 7.0], [2.336, 7.927, 4.685], [9.819, 10.133, 4.015], [10.527, 4.35, 1.78], [7.8, 10.113, 8.684], [8.331, 7.362, 9.461], [0.111, 3.943, 9.942], [3.0, 6.839, 7.215], [10.533, 1.966, 5.197], [4.754, 1.082, 2.003], [6.196, 1.546, 7.299], [8.72, 6.679, 1.331], [5.59, 8.853, 2.282], [8.765, 2.564, 2.729], [10.558, 9.406, 9.543], [2.669, 6.084, 9.669], [3.762, 7.25, 1.38], [7.537, 8.07, 4.471], [10.293, 9.988, 6.893], [7.464, 1.499, 0.548], [6.936, 0.606, 3.606], [2.849, 4.067, 0.86], [5.193, 3.691, 2.502], [1.744, 0.041, 4.649], [2.058, 1.825, 9.785], [5.498, 4.034, 7.361], [4.458, 9.963, 4.613], [5.914, 10.105, 10.373], [8.174, 7.729, 6.969], [2.084, 1.258, 1.8], [0.278, 7.163, 7.104], [4.363, 8.43, 8.731], [8.233, 5.217, 6.457], [8.315, 2.136, 8.615], [0.325, 1.564, 7.84], [7.752, 4.15, 1.023], [0.114, 6.651, 9.713], [10.387, 7.634, 4.337], [2.88, 4.776, 5.667], [6.048, 4.882, 4.731], [3.184, 3.848, 8.385], [4.754, 2.112, 5.154], [2.283, 2.332, 6.634], [5.907, 6.643, 7.585], [2.624, 2.77, 3.86], [3.686, 5.771, 3.311], [8.136, 9.215, 1.461], [6.069, 7.547, 10.43]], "Zr": [[1.42, 0.011, 0.275], [9.308, 2.859, 0.729], [9.255, 6.212, 7.974], [7.446, 3.451, 7.174], [9.862, 8.177, 0.446], [6.615, 8.413, 8.625], [1.683, 7.717, 8.728], [1.192, 5.32, 0.393], [4.007, 8.801, 6.61], [7.289, 7.688, 2.507], [7.175, 4.038, 3.094]]}}, "structure_relaxed_by_dft": {"cubic_cell_side_angstrom": 10.608, "positions_angstrom": {"Hf": [[4.216, 4.06, 4.364], [10.074, 5.929, 3.004], [3.323, 0.8, 3.455], [9.104, 8.958, 5.593], [5.994, 0.415, 5.498], [4.285, 5.536, 8.384], [4.383, 5.333, 1.406], [0.924, 9.143, 3.457], [6.633, 1.083, 9.319], [1.258, 3.221, 8.444], [7.225, 5.783, 10.51], [8.863, 1.317, 4.358], [3.581, 2.074, 0.494], [4.239, 8.791, 0.128], [1.543, 6.372, 5.766], [3.961, 7.913, 3.388], [6.574, 0.085, 1.705], [1.241, 3.382, 5.202], [4.235, 2.293, 7.424], [6.745, 6.556, 5.691], [9.589, 0.36, 8.622], [1.505, 0.38, 6.579]], "O": [[2.807, 9.453, 2.596], [6.271, 5.962, 1.967], [4.956, 7.42, 5.13], [2.075, 9.219, 7.371], [8.223, 5.655, 3.669], [4.872, 2.072, 9.468], [0.233, 9.545, 1.602], [8.006, 0.053, 5.796], [0.641, 5.122, 4.378], [10.139, 1.164, 10.507], [0.654, 6.961, 1.696], [5.895, 9.416, 6.872], [7.689, 2.788, 5.208], [8.045, 4.77, 8.933], [5.295, 5.077, 10.12], [2.15, 8.669, 10.413], [3.703, 0.334, 6.969], [3.468, 0.048, 0.025], [0.546, 4.514, 7.006], [2.312, 7.902, 4.662], [9.812, 10.125, 4.007], [10.519, 4.364, 1.795], [7.804, 10.084, 8.688], [8.316, 7.336, 9.449], [0.118, 3.951, 9.945], [2.993, 6.834, 7.196], [10.543, 1.931, 5.228], [4.753, 1.079, 1.996], [6.186, 1.545, 7.28], [8.715, 6.675, 1.342], [5.565, 8.849, 2.256], [8.78, 2.54, 2.723], [10.567, 9.393, 9.51], [2.66, 6.085, 9.65], [3.742, 7.228, 1.382], [7.518, 8.074, 4.451], [10.283, 9.985, 6.866], [7.454, 1.493, 0.531], [6.935, 0.611, 3.594], [2.851, 4.071, 0.858], [5.183, 3.678, 2.503], [1.75, 0.03, 4.628], [2.063, 1.838, 9.788], [5.471, 4.032, 7.331], [4.456, 9.932, 4.598], [5.908, 10.08, 10.343], [8.158, 7.717, 6.953], [2.093, 1.264, 1.807], [0.271, 7.177, 7.105], [4.345, 8.389, 8.743], [8.224, 5.214, 6.448], [8.311, 2.116, 8.571], [0.348, 1.562, 7.848], [7.755, 4.139, 1.027], [0.106, 6.651, 9.722], [10.351, 7.631, 4.338], [2.876, 4.761, 5.67], [6.042, 4.867, 4.738], [3.185, 3.846, 8.387], [4.741, 2.084, 5.126], [2.283, 2.338, 6.634], [5.898, 6.637, 7.575], [2.616, 2.768, 3.857], [3.7, 5.762, 3.317], [8.122, 9.207, 1.456], [6.071, 7.535, 10.453]], "Zr": [[1.428, 0.024, 0.268], [9.32, 2.861, 0.734], [9.255, 6.194, 7.962], [7.428, 3.451, 7.158], [9.836, 8.19, 0.437], [6.605, 8.405, 8.635], [1.676, 7.738, 8.725], [1.19, 5.342, 0.409], [3.999, 8.789, 6.609], [7.258, 7.676, 2.488], [7.173, 4.018, 3.106]]}}, "run_times": ["melt and quench on the learned potential PET-MAD-S 1.6 (with VASP's single points, to correct its pressure), 6 runs (99 to 102 atoms): 6,567 to 11,478 s each on 4 vCPUs (AMD EPYC).", "r²SCAN+rVV10 relaxation in VASP, 6 runs (99 to 102 atoms): 400 to 1,282 s each on 16 vCPUs (AMD EPYC, Intel Xeon).", "r²SCAN response to a field in VASP, 4 runs (99 to 102 atoms): 1,386 to 2,286 s each on 16 vCPUs (AMD EPYC).", "r²SCAN+rVV10 force constants in VASP, 4 runs (99 to 102 atoms): 801 to 1,277 s each on 16 vCPUs (AMD EPYC).", "r²SCAN+rVV10 elastic constants in VASP, 6 runs (99 to 102 atoms): 949 to 1,501 s each on 16 vCPUs (AMD EPYC, Intel Xeon).", "HSE06 levels in VASP, 4 runs (99 to 102 atoms): 182 to 296 s each on 16 vCPUs (AMD EPYC, Intel Xeon).", "r²SCAN optical spectrum in VASP, 4 runs (99 to 102 atoms): 614 to 939 s each on 16 vCPUs (AMD EPYC)."]}